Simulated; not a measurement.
{"material": "amorphous Zn₀.₉Ti₀.₁O₁.₁ on monolayer MoS₂", "family": "amorphous insulators on monolayer channels", "design": {"channel": "MoS2", "host": "Zn", "guest": "Ti", "share": 0.1, "nitrogen": 0}, "what": "one periodic stack of amorphous Zn₀.₉Ti₀.₁O₁.₁ and monolayer MoS₂, with two interfaces", "formula": "Mo12Ti7Zn63H8O81S24", "method": "A stack is periodic, with one perfect trigonal prismatic sheet of 12 formula units between the two faces of a film of the insulator. The film was melted and quenched alone by the learned potential PET-MAD, with every mass set to 25 u, and four hydrogens on each face, which extra anions balance (two H₂O in an oxide). Restraints kept it within 21 Å, the anions apart, and each hydrogen on an anion near its face. That potential, with D3's dispersion, laid the sheet on the film and set the stack's height. Then r²SCAN+rVV10 relaxed its atoms for up to about eight steps at Γ, and r²SCAN at one other k-point lined up the sheet and the film's middle by the potentials at their atoms. The insulator's edges are medians over 6 cells of the glass alone, which PET-MAD quenched and r²SCAN relaxed. They are from PBE0 with 1/ε∞ of exact exchange, in one snapshot of PET-MAD's zero-point and 300 K vibrations. The sheet is cut from the 2H crystal, as r²SCAN+rVV10 relaxes that. Its edges are the free sheet's in HSE06, each moved as spin–orbit coupling moves r²SCAN's. The code is our DFT code, but for the crystal, the spin–orbit shifts and the glass's ε∞, which are VASP's.", "check_against_measurements": {"summary": "This method failed its check, against 20 barriers for holes by photoemission on MoS₂ and WS₂ of one or more layers. A change of insulator was 1.31 eV off (root mean square), where 0.5 was allowed and predicting no change gives 1.28. The values were 1.0 eV off, and the worst, one each of TiO₂ and ZnO, 2.5 eV. Three changes of channel on silica were 0.95 eV off, against 0.57. Six conduction edges by internal photoemission were from 0.4 eV too low to 1.4 eV too high. These figures are from before hydrogen was tethered to the anions in the melt. The channel's gap, which the barrier for electrons subtracts, is unchecked, as are the density, the permittivity and the bonds.", "properties": {}}, "caveats": ["The barriers rest on the dipoles of the film's faces, which the potential and the assumed amount of hydrogen set, and the standard errors leave that out. The potential feels no long-range field, and nothing keeps a film unpolarised. So a stack's barriers are for the film's middle, between faces whose own can differ by 2 eV. An insulator that is grown on a sheet may meet it quite differently, and its screening of the sheet's gap isn't included.", "A stack has a gap if r²SCAN gives it over 0.3 eV at its one k-point. The others are averaged in, and the mean is unsound if they are the majority.", "By our own rule, a cell is partly crystallised if its cations' strongest Bragg peak is over half a perfect crystal's. Glassy ones have 0.15 to 0.4 of it, and some lie between.", "The hybrid's gaps of these glasses can miss those of real films by about 2 eV either way. Silica's is 9.9 eV against a measured 8.9 (Afanas'ev and Stesmans, 2000).", "The quick quench leaves defects in some films, such as molecules of water, or silicon with under four anions."], "against_photoemission": "This very pair wasn't compared. In the check's ZnO on multilayer MoS₂, the barrier for holes is 2.50 eV below one group's measured value. This design may miss by another amount.", "this_stack": {"electron_barrier_ev": 0.79, "hole_barrier_ev": 0.503, "r2scan_gap_at_one_k_point_ev": 1.604}, "mean_of_all_stacks": {"electron_barrier_ev": 0.715, "hole_barrier_ev": 0.578, "percent_with_a_gap": 100.0}, "partly_crystallised": false, "strongest_bragg_peak_of_the_cations": 0.255, "closest_pair_across_without_hydrogen": {"atoms": "S–O", "angstrom": 2.75}, "hydrogens_on_no_anion": 0, "oxygens_with_two_or_more_hydrogens": 1, "quench_ps": 15.9, "structure_from_learned_potential": {"lattice_angstrom": [[11.0, 0.0, 0.0], [-5.5, 9.526, 0.0], [0.0, 0.0, 26.798]], "sites_fractional": [["Mo", 0.158, 0.6742, 0.0439], ["S", 0.8224, 0.3413, 0.9887], ["S", 0.824, 0.3416, 0.1036], ["Mo", 0.3239, 0.0073, 0.0459], ["S", 0.9894, 0.6715, 0.9865], ["S", 0.9938, 0.6744, 0.1019], ["Mo", 0.1573, 0.1751, 0.0459], ["S", 0.8233, 0.8403, 0.9862], ["S", 0.8221, 0.8381, 0.101], ["Mo", 0.3228, 0.5073, 0.0442], ["S", 0.9911, 0.1742, 0.9873], ["S", 0.9889, 0.1739, 0.1032], ["Mo", 0.4886, 0.841, 0.044], ["S", 0.1556, 0.5058, 0.9862], ["S", 0.1575, 0.5086, 0.1026], ["Mo", 0.49, 0.3409, 0.0456], ["S", 0.1605, 0.0114, 0.9882], ["S", 0.1548, 0.006, 0.1037], ["Mo", 0.6546, 0.6719, 0.0439], ["S", 0.3237, 0.3396, 0.9872], ["S", 0.324, 0.3433, 0.1035], ["Mo", 0.8231, 0.0073, 0.0446], ["S", 0.4887, 0.674, 0.9857], ["S", 0.4887, 0.6756, 0.1013], ["Mo", 0.6556, 0.1731, 0.0459], ["S", 0.323, 0.8428, 0.9864], ["S", 0.3232, 0.8393, 0.1028], ["Mo", 0.8231, 0.5084, 0.0454], ["S", 0.4903, 0.1742, 0.9879], ["S", 0.4899, 0.1745, 0.1039], ["Mo", 0.9915, 0.8397, 0.0443], ["S", 0.6552, 0.5052, 0.9867], ["S", 0.6566, 0.5087, 0.103], ["Mo", 0.9908, 0.3407, 0.0453], ["S", 0.6565, 0.0086, 0.9867], ["S", 0.6559, 0.005, 0.1029], ["Ti", 0.5945, 0.7551, 0.3178], ["O", 0.4171, 0.6765, 0.2905], ["O", 0.6861, 0.4702, 0.2798], ["O", 0.8123, 0.0186, 0.6348], ["Zn", 0.2442, 0.0014, 0.2703], ["O", 0.0818, 0.2851, 0.5934], ["Zn", 0.404, 0.1393, 0.3584], ["O", 0.7277, 0.7709, 0.5554], ["Zn", 0.667, 0.8215, 0.6168], ["O", 0.5766, 0.1606, 0.3322], ["Zn", 0.4197, 0.3035, 0.5487], ["Zn", 0.5388, 0.4445, 0.3248], ["Zn", 0.1255, 0.0266, 0.8528], ["Zn", 0.5995, 0.5081, 0.6323], ["O", 0.2895, 0.0015, 0.4115], ["Zn", 0.5794, 0.0179, 0.5624], ["O", 0.0735, 0.6579, 0.8197], ["O", 0.3728, 0.5443, 0.4292], ["O", 0.2044, 0.5646, 0.651], ["Zn", 0.5442, 0.9951, 0.297], ["O", 0.6217, 0.9724, 0.2324], ["Zn", 0.2439, 0.5414, 0.3815], ["O", 0.037, 0.8724, 0.6234], ["Zn", 0.3483, 0.3483, 0.4312], ["O", 0.8611, 0.9853, 0.196], ["Zn", 0.9375, 0.851, 0.5597], ["O", 0.3093, 0.354, 0.5039], ["Ti", 0.0255, 0.475, 0.6805], ["O", 0.7604, 0.079, 0.5312], ["Zn", 0.2037, 0.2653, 0.306], ["Zn", 0.79, 0.1881, 0.76], ["O", 0.9642, 0.579, 0.7107], ["O", 0.3227, 0.1663, 0.2219], ["O", 0.6003, 0.6296, 0.3586], ["O", 0.2281, 0.8277, 0.5821], ["O", 0.8555, 0.0877, 0.8034], ["Zn", 0.1304, 0.0309, 0.3894], ["O", 0.4125, 0.4927, 0.6122], ["Zn", 0.5854, 0.6702, 0.7114], ["Zn", 0.2787, 0.3649, 0.8492], ["Zn", 0.7158, 0.5976, 0.5275], ["O", 0.3155, 0.3021, 0.7841], ["O", 0.5985, 0.1503, 0.8233], ["Zn", 0.0384, 0.397, 0.2808], ["Zn", 0.0534, 0.4305, 0.5683], ["O", 0.6191, 0.2174, 0.4523], ["Zn", 0.6653, 0.0413, 0.8531], ["O", 0.9084, 0.278, 0.6917], ["O", 0.4527, 0.9513, 0.5065], ["O", 0.4642, 0.5275, 0.8594], ["Zn", 0.7011, 0.1893, 0.3869], ["Zn", 0.8592, 0.1287, 0.2336], ["O", 0.8436, 0.2626, 0.2713], ["Zn", 0.7787, 0.4694, 0.7343], ["Zn", 0.9948, 0.5925, 0.4906], ["O", 0.6222, 0.3926, 0.6845], ["O", 0.9219, 0.6717, 0.5407], ["O", 0.0792, 0.2467, 0.2464], ["O", 0.1365, 0.1882, 0.8767], ["O", 0.8942, 0.3968, 0.5215], ["O", 0.1388, 0.4855, 0.7426], ["Zn", 0.9552, 0.117, 0.6887], ["O", 0.3507, 0.9143, 0.281], ["O", 0.6375, 0.922, 0.3457], ["O", 0.835, 0.1499, 0.4183], ["O", 0.1566, 0.9738, 0.79], ["Ti", 0.0512, 0.4899, 0.7998], ["O", 0.4757, 0.3324, 0.3864], ["Ti", 0.3181, 0.7862, 0.534], ["Zn", 0.7893, 0.2243, 0.4828], ["O", 0.8717, 0.6761, 0.1925], ["O", 0.6323, 0.4456, 0.7824], ["Zn", 0.6507, 0.568, 0.8413], ["Zn", 0.2429, 0.3944, 0.7348], ["Zn", 0.2338, 0.0069, 0.5867], ["O", 0.0584, 0.8555, 0.889], ["O", 0.2036, 0.7188, 0.4803], ["O", 0.4384, 0.4819, 0.7126], ["Zn", 0.4183, 0.5443, 0.2428], ["O", 0.3674, 0.8772, 0.7602], ["Zn", 0.42, 0.0832, 0.47], ["O", 0.8597, 0.3759, 0.7878], ["Zn", 0.9897, 0.5288, 0.3899], ["O", 0.622, 0.8066, 0.7612], ["Zn", 0.2562, 0.7211, 0.2946], ["Zn", 0.9981, 0.6546, 0.2318], ["Zn", 0.0335, 0.2726, 0.4055], ["Zn", 0.202, 0.1109, 0.7418], ["O", 0.7405, 0.789, 0.276], ["O", 0.3028, 0.1057, 0.5201], ["O", 0.6837, 0.5614, 0.4567], ["Zn", 0.499, 0.2073, 0.6531], ["O", 0.3415, 0.1944, 0.615], ["O", 0.1562, 0.2178, 0.6951], ["Zn", 0.5011, 0.8645, 0.7214], ["O", 0.9318, 0.9044, 0.3735], ["Zn", 0.9822, 0.2112, 0.8581], ["Zn", 0.2413, 0.4897, 0.4876], ["O", 0.0843, 0.449, 0.439], ["O", 0.1289, 0.369, 0.3406], ["O", 0.1809, 0.6692, 0.3633], ["Zn", 0.1972, 0.8009, 0.4162], ["Zn", 0.1578, 0.1514, 0.4979], ["Zn", 0.7628, 0.3739, 0.5769], ["Zn", 0.9216, 0.849, 0.307], ["Zn", 0.0321, 0.6915, 0.6028], ["O", 0.8207, 0.2218, 0.8848], ["Zn", 0.1932, 0.8244, 0.785], ["Zn", 0.7613, 0.9163, 0.5053], ["Zn", 0.7946, 0.9701, 0.3927], ["Ti", 0.4786, 0.3575, 0.7434], ["O", 0.7303, 0.8256, 0.4435], ["Zn", 0.4799, 0.0762, 0.7659], ["O", 0.8142, 0.7538, 0.8179], ["Zn", 0.9444, 0.8749, 0.2017], ["O", 0.9087, 0.9465, 0.7304], ["Zn", 0.7378, 0.3388, 0.3], ["O", 0.4063, 0.1669, 0.7224], ["O", 0.6266, 0.1781, 0.6074], ["Zn", 0.672, 0.8321, 0.207], ["O", 0.4982, 0.7515, 0.6657], ["Zn", 0.7295, 0.1358, 0.6559], ["Ti", 0.792, 0.8909, 0.789], ["O", 0.5667, 0.6347, 0.1977], ["O", 0.4788, 0.801, 0.5757], ["O", 0.802, 0.3999, 0.3731], ["O", 0.721, 0.6947, 0.6605], ["O", 0.1019, 0.5813, 0.2559], ["O", 0.0496, 0.8585, 0.2583], ["Ti", 0.3668, 0.6295, 0.6157], ["O", 0.3852, 0.3792, 0.274], ["Zn", 0.9098, 0.8364, 0.676], ["Zn", 0.9312, 0.6817, 0.8566], ["O", 0.6672, 0.873, 0.8606], ["Zn", 0.8499, 0.7406, 0.4252], ["O", 0.9799, 0.0189, 0.525], ["Zn", 0.7262, 0.3367, 0.8476], ["O", 0.7692, 0.5094, 0.8756], ["Zn", 0.241, 0.2979, 0.6277], ["O", 0.9478, 0.4886, 0.6163], ["Zn", 0.6606, 0.3985, 0.4219], ["O", 0.2492, 0.582, 0.5516], ["O", 0.1481, 0.1905, 0.4255], ["Zn", 0.923, 0.117, 0.5743], ["O", 0.6286, 0.0743, 0.7181], ["O", 0.2266, 0.1094, 0.3252], ["O", 0.1201, 0.4137, 0.8421], ["O", 0.9848, 0.6845, 0.427], ["Zn", 0.5689, 0.641, 0.431], ["Zn", 0.6949, 0.5817, 0.2259], ["O", 0.6184, 0.4276, 0.5683], ["H", 0.5651, 0.9846, 0.2076], ["H", 0.1266, 0.2491, 0.2158], ["H", 0.3832, 0.1758, 0.1945], ["H", 0.3633, 0.2621, 0.2412], ["H", 0.0361, 0.8608, 0.9232], ["H", 0.7122, 0.8718, 0.8914], ["H", 0.8254, 0.242, 0.92], ["H", 0.4653, 0.6143, 0.8659]]}, "structure_after_r2scan": {"lattice_angstrom": [[11.0, 0.0, 0.0], [-5.5, 9.526, 0.0], [0.0, 0.0, 26.798]], "sites_fractional": [["Mo", 0.1484, 0.6814, 0.0423], ["S", 0.8134, 0.3494, 0.9866], ["S", 0.8147, 0.3494, 0.1026], ["Mo", 0.3142, 0.0149, 0.0442], ["S", 0.9796, 0.6792, 0.9848], ["S", 0.9842, 0.6819, 0.1006], ["Mo", 0.1478, 0.1824, 0.0447], ["S", 0.8142, 0.8482, 0.9845], ["S", 0.8128, 0.8453, 0.1], ["Mo", 0.314, 0.5151, 0.0429], ["S", 0.9828, 0.1822, 0.9857], ["S", 0.9795, 0.1816, 0.1023], ["Mo", 0.4806, 0.8486, 0.0424], ["S", 0.1467, 0.5131, 0.9844], ["S", 0.1485, 0.516, 0.1015], ["Mo", 0.481, 0.3489, 0.0441], ["S", 0.15, 0.0185, 0.9863], ["S", 0.1456, 0.0129, 0.1027], ["Mo", 0.6459, 0.68, 0.0425], ["S", 0.3139, 0.347, 0.9855], ["S", 0.3149, 0.3508, 0.1025], ["Mo", 0.8147, 0.0151, 0.0433], ["S", 0.4796, 0.681, 0.9839], ["S", 0.4803, 0.6828, 0.1003], ["Mo", 0.6476, 0.1817, 0.0443], ["S", 0.3142, 0.8503, 0.9844], ["S", 0.3143, 0.8467, 0.1014], ["Mo", 0.8138, 0.5157, 0.0438], ["S", 0.4812, 0.182, 0.9859], ["S", 0.4809, 0.1817, 0.1025], ["Mo", 0.9817, 0.8475, 0.0429], ["S", 0.6464, 0.5131, 0.9849], ["S", 0.6478, 0.5166, 0.102], ["Mo", 0.9811, 0.3485, 0.0438], ["S", 0.6484, 0.0168, 0.985], ["S", 0.6474, 0.0131, 0.1016], ["Ti", 0.5924, 0.753, 0.3185], ["O", 0.4152, 0.6741, 0.291], ["O", 0.6863, 0.47, 0.2791], ["O", 0.8172, 0.017, 0.6351], ["Zn", 0.2415, 0.9982, 0.2712], ["O", 0.0872, 0.2836, 0.5942], ["Zn", 0.4044, 0.1402, 0.3592], ["O", 0.7344, 0.7694, 0.5558], ["Zn", 0.674, 0.8192, 0.617], ["O", 0.5755, 0.1593, 0.3323], ["Zn", 0.4245, 0.3026, 0.5491], ["Zn", 0.5395, 0.4439, 0.3251], ["Zn", 0.1325, 0.0257, 0.8502], ["Zn", 0.6042, 0.5061, 0.6329], ["O", 0.2901, 0.001, 0.412], ["Zn", 0.5836, 0.0155, 0.5629], ["O", 0.0786, 0.656, 0.821], ["O", 0.3736, 0.5441, 0.4292], ["O", 0.2104, 0.5654, 0.6522], ["Zn", 0.541, 0.9917, 0.2985], ["O", 0.6187, 0.9705, 0.233], ["Zn", 0.2432, 0.5418, 0.3825], ["O", 0.0424, 0.8714, 0.6233], ["Zn", 0.3505, 0.3484, 0.4315], ["O", 0.8574, 0.9843, 0.1945], ["Zn", 0.9445, 0.8486, 0.5585], ["O", 0.3147, 0.3546, 0.5042], ["Ti", 0.0326, 0.4757, 0.6818], ["O", 0.7649, 0.078, 0.5318], ["Zn", 0.2037, 0.2646, 0.3077], ["Zn", 0.8002, 0.1872, 0.7589], ["O", 0.9726, 0.5798, 0.7136], ["O", 0.325, 0.165, 0.2221], ["O", 0.6029, 0.6294, 0.3589], ["O", 0.2345, 0.8274, 0.5827], ["O", 0.8595, 0.0848, 0.8037], ["Zn", 0.1301, 0.0297, 0.3903], ["O", 0.4171, 0.4918, 0.6133], ["Zn", 0.5896, 0.6692, 0.711], ["Zn", 0.2824, 0.361, 0.85], ["Zn", 0.7214, 0.5957, 0.5282], ["O", 0.3181, 0.2958, 0.7852], ["O", 0.5949, 0.1442, 0.8258], ["Zn", 0.0369, 0.3948, 0.2817], ["Zn", 0.0561, 0.4282, 0.5696], ["O", 0.6218, 0.2172, 0.4526], ["Zn", 0.6725, 0.0407, 0.8526], ["O", 0.9155, 0.2769, 0.6917], ["O", 0.4579, 0.9514, 0.5065], ["O", 0.4676, 0.5236, 0.8618], ["Zn", 0.7015, 0.1895, 0.3868], ["Zn", 0.8576, 0.1257, 0.2343], ["O", 0.8419, 0.2593, 0.2717], ["Zn", 0.7839, 0.4687, 0.7348], ["Zn", 0.9999, 0.5887, 0.4906], ["O", 0.6269, 0.3921, 0.686], ["O", 0.9279, 0.6685, 0.5411], ["O", 0.0774, 0.2425, 0.2473], ["O", 0.1407, 0.1831, 0.8782], ["O", 0.8977, 0.3939, 0.5225], ["O", 0.143, 0.4813, 0.7441], ["Zn", 0.9619, 0.1155, 0.6881], ["O", 0.3498, 0.9112, 0.2785], ["O", 0.6345, 0.9189, 0.3468], ["O", 0.835, 0.1492, 0.4181], ["O", 0.1621, 0.9673, 0.7888], ["Ti", 0.0548, 0.4866, 0.801], ["O", 0.4781, 0.3325, 0.3868], ["Ti", 0.3229, 0.786, 0.534], ["Zn", 0.7911, 0.2222, 0.4833], ["O", 0.8672, 0.6746, 0.1922], ["O", 0.6363, 0.4352, 0.7849], ["Zn", 0.6528, 0.5638, 0.8418], ["Zn", 0.247, 0.3905, 0.736], ["Zn", 0.2397, 0.0066, 0.5871], ["O", 0.0477, 0.8553, 0.8897], ["O", 0.208, 0.7174, 0.4802], ["O", 0.4445, 0.4807, 0.7156], ["Zn", 0.4148, 0.542, 0.243], ["O", 0.3691, 0.8746, 0.7564], ["Zn", 0.4226, 0.0824, 0.4704], ["O", 0.8639, 0.3714, 0.7888], ["Zn", 0.9896, 0.5297, 0.389], ["O", 0.6258, 0.8075, 0.7603], ["Zn", 0.2534, 0.7185, 0.2942], ["Zn", 0.9912, 0.6519, 0.2331], ["Zn", 0.034, 0.2725, 0.4065], ["Zn", 0.2062, 0.1061, 0.7411], ["O", 0.7377, 0.7882, 0.2753], ["O", 0.3063, 0.1054, 0.5205], ["O", 0.6857, 0.5604, 0.4574], ["Zn", 0.505, 0.206, 0.654], ["O", 0.3481, 0.1942, 0.6156], ["O", 0.1622, 0.2158, 0.6954], ["Zn", 0.5085, 0.8673, 0.7193], ["O", 0.9307, 0.9039, 0.3743], ["Zn", 0.9872, 0.2076, 0.8585], ["Zn", 0.2447, 0.4894, 0.4882], ["O", 0.0852, 0.4495, 0.4398], ["O", 0.1287, 0.3692, 0.3413], ["O", 0.181, 0.6694, 0.3631], ["Zn", 0.1982, 0.8006, 0.4169], ["Zn", 0.162, 0.1518, 0.4982], ["Zn", 0.7677, 0.3727, 0.5777], ["Zn", 0.9186, 0.8495, 0.3078], ["Zn", 0.0386, 0.6902, 0.6031], ["O", 0.8261, 0.2182, 0.8852], ["Zn", 0.1928, 0.8134, 0.7808], ["Zn", 0.7653, 0.915, 0.5064], ["Zn", 0.7924, 0.968, 0.394], ["Ti", 0.4831, 0.3534, 0.7449], ["O", 0.7296, 0.8233, 0.4445], ["Zn", 0.4831, 0.0729, 0.7671], ["O", 0.8132, 0.7457, 0.8158], ["Zn", 0.9382, 0.8723, 0.203], ["O", 0.9145, 0.9457, 0.7306], ["Zn", 0.7371, 0.3377, 0.2997], ["O", 0.4108, 0.1648, 0.7228], ["O", 0.6312, 0.1763, 0.608], ["Zn", 0.6675, 0.8307, 0.2075], ["O", 0.5061, 0.7522, 0.6644], ["Zn", 0.7366, 0.1361, 0.6559], ["Ti", 0.7952, 0.8876, 0.7884], ["O", 0.5609, 0.6333, 0.1965], ["O", 0.4831, 0.7979, 0.5744], ["O", 0.8024, 0.3998, 0.3725], ["O", 0.7269, 0.6919, 0.6612], ["O", 0.0961, 0.5782, 0.256], ["O", 0.0454, 0.8562, 0.2589], ["Ti", 0.3711, 0.6286, 0.6155], ["O", 0.3849, 0.3789, 0.2749], ["Zn", 0.9154, 0.8358, 0.676], ["Zn", 0.9337, 0.6792, 0.8551], ["O", 0.6718, 0.8705, 0.8602], ["Zn", 0.8511, 0.7402, 0.4265], ["O", 0.9844, 0.0172, 0.525], ["Zn", 0.7242, 0.3344, 0.8458], ["O", 0.7729, 0.5071, 0.8767], ["Zn", 0.2471, 0.297, 0.6282], ["O", 0.9524, 0.4877, 0.6182], ["Zn", 0.6626, 0.3984, 0.4226], ["O", 0.251, 0.58, 0.5524], ["O", 0.1502, 0.1914, 0.4257], ["Zn", 0.9284, 0.116, 0.5743], ["O", 0.6349, 0.0767, 0.7186], ["O", 0.2268, 0.108, 0.3258], ["O", 0.1241, 0.4099, 0.8432], ["O", 0.9858, 0.6832, 0.4278], ["Zn", 0.5694, 0.6387, 0.4321], ["Zn", 0.6894, 0.5813, 0.2259], ["O", 0.6231, 0.426, 0.5691], ["H", 0.5578, 0.9812, 0.2097], ["H", 0.1261, 0.2448, 0.2171], ["H", 0.3964, 0.1748, 0.1989], ["H", 0.3628, 0.259, 0.242], ["H", 0.9966, 0.8657, 0.917], ["H", 0.7172, 0.8673, 0.8905], ["H", 0.8289, 0.2397, 0.9202], ["H", 0.4681, 0.6112, 0.8654]]}, "definitions": "The barrier for holes is the channel's valence edge less the insulator's, and that for electrons is the insulator's conduction edge less the channel's. By our own rule, the glass's valence edge passes over one filled level for every 20 anions, which in oxides usually puts it 0.2 to 0.7 eV under the highest, and with nitrogen can put it further. Its conduction edge passes over up to as many empty levels that are spread over fewer than ten atoms.", "run_times": ["r²SCAN and HSE06 on the channel in our DFT code, 2 runs (3 to 12 atoms): 8 to 30 s each on 16 vCPUs (AMD EPYC, Intel Xeon).", "melt, quench and vibrations of the glass with PET-MAD, 6 runs (134 atoms): 3,195 to 3,720 s each on 4 vCPUs (AMD EPYC).", "r²SCAN relaxation of the glass in our DFT code, 6 runs (134 atoms): 201 to 1,244 s each on 16 vCPUs (AMD EPYC).", "levels of the glass in our DFT code, once with HSE06 and twice with dielectric-dependent PBE0, 6 runs (134 atoms): 561 to 861 s each on 16 vCPUs (AMD EPYC).", "melt and quench of the film with PET-MAD, 16 runs (159 atoms): 2,853 to 3,255 s each on 4 vCPUs (AMD EPYC).", "relaxation of the sheet on the film with PET-MAD and D3, 16 runs (195 atoms): 641 to 997 s each on 4 vCPUs (AMD EPYC).", "r²SCAN+rVV10 relaxation of the stack in our DFT code, 16 runs (195 atoms): 71 to 270 s each on 16 vCPUs (AMD EPYC, Intel Xeon)."]}